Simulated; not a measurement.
{"formula": "SrLa3Co2Ti2O12", "space_group": "C222", "property": "phonon spectrum", "method": {"name": "harmonic phonons by finite displacements in r²SCAN+U", "program": "Our DFT code for the forces and phonopy 4.13 for the interpolation, with our own scripts for the force constants and sums", "known_error": "In our tests of r²SCAN, 11 of 136 crystals with a measured structure had an imaginary mode, and in 7 crystals whose lowest mode was at 20i to 73i cm⁻¹, VASP's lay within 9 cm⁻¹ of it."}, "notes": ["The force constants are from frozen waves at 6 distinct wavevectors, on a superlattice that is at least 10 Å across.", "The electrons are smeared by 0.15 eV, which weakens any anomaly that comes from the Fermi surface.", "The zone's boundary is listed only where a wave doubles the cell.", "r²SCAN can invent an imaginary mode in a magnetic metal: in our test it gave a stable ferromagnet (hcp Co) a large one, in two programs.", "The k-points can move a metal's low modes far: in our tests a denser mesh raised one by half in one metal, and made a large imaginary one real in another.", "The dispersion's lines are in the reciprocal axes of the conventional cell, and run from Γ up to the wave that doubles the primitive cell. A point with * is interpolated, which is least sure for the lowest branches, and can make a real mode imaginary.", "A negative frequency is an imaginary one.", "Wavevectors q are in the reciprocal axes of the conventional cell.", "The remaining notes are on the crystal's structure and ground state.", "r²SCAN+U can choose the wrong magnetic order, or give one to a crystal that really has none.", "With a U, an order of the d orbitals can distort a crystal far more than it really does."], "caution": "Some of these results are doubtful; see the notes after them.", "structure": {"cell": {"a": 7.76, "b": 7.782, "c": 7.985}, "sites": [["Sr", "2a", 0, 0, 0], ["La", "2b", 0, 0.5, 0], ["La", "2c", 0.5, 0, 0.5], ["La", "2d", 0, 0, 0.5], ["Co", "4k", 0.25, 0.25, 0.2494], ["Ti", "4k", 0.25, 0.25, 0.7527], ["O", "4k", 0.25, 0.25, 0.5052], ["O", "4k", 0.25, 0.25, 0.9937], ["O", "8l", 0.0039, 0.2046, 0.7426], ["O", "8l", 0.1984, 0.4954, 0.7488]], "relaxed_in": "r²SCAN+U (U = 2.3 eV on Co and 1.4 eV on Ti)", "starting_structure": "a calculated one from the Materials Project"}, "values": {"has_imaginary_modes": null, "most_imaginary_frequency_cm-1": null, "most_imaginary_at": null, "highest_frequency_cm-1": null, "optical_frequencies_at_gamma_cm-1": null, "frequencies_at_zone_boundary_cm-1": null, "dispersion_cm-1": null, "density_of_states": null, "mean_frequency_cm-1": null, "zero_point_energy_meV_per_atom": null, "vibrational_entropy_J_per_K_mol_atoms": null, "isochoric_heat_capacity_J_per_K_mol_atoms": null}, "ground_state": {"method": "r²SCAN+U", "program": "our DFT code", "energy_above_hull_meV_per_atom": 44, "magnetic_order": "antiferromagnetic", "kind_of_order_is_decided_in_this_method": false}, "notes_on_the_results": {"notes": ["Those differ slightly, which adds to the error of any difference between the runs, and can by itself fail a check.", "The imaginary modes weren't calculated again with more k-points, although too few can make one where the bands are steep.", "There are imaginary modes at 6 of the 6 wavevectors that were calculated. The lowest calculated mode is 735i cm⁻¹ at q = (1/2, 1/2, 1/2). It has 82% of its kinetic energy on O and 17% on Ti. O moves furthest. So the crystal, as calculated, would distort at 0 K. But the noise in the force constants is put at 0.42 eV/Å², far above the usual. With a Hubbard U that can mean that the slightest shifts rearrange the electrons, so that the forces aren't proportional to them. The size of that frequency then means little.", "The sums over the modes don't count as values, since they need every mode to be real. With every imaginary mode, which is 5.3% of all, taken as a real one of the same size, the sums over the zone give a mean frequency of 299 cm⁻¹, a zero-point energy of 55.6 meV per atom, and at 298 K an entropy of 24.3 and a heat capacity of 20.4 J/(K·mol of atoms). The lowest gap in the spectrum runs from 596 to 716 cm⁻¹.", "With a Hubbard U, so large an imaginary mode, beside unusually noisy force constants, probably means that the electrons' calculated state is itself unstable, or nearly so, to an order of charges or orbitals that its cell or symmetry leaves out. It then doesn't show that the real crystal distorts. So none of its frequencies counts as a value.", "It's calculated as a metal, without LO–TO splitting, so if the real crystal has a gap, the top of each band of modes may be too low.", "The forces are those of its calculated antiferromagnetic order at 0 K.", "Its d or f orbitals are ordered, and how its modes split depends on which of their states the search found.", "The remaining notes are on the crystal's structure and ground state.", "The crystal's relaxation began in space group P-4m2 with 20 atoms in the primitive cell, and didn't keep that symmetry.", "The ground state's Fermi level lies about 0.2 eV below a gap of about 1.5 eV, with 2 holes between them for every 40 atoms. A functional without exact exchange, or a high symmetry, can spread out a carrier that the real crystal traps.", "The crystal comes out as a metal with its U, which suits insulators: a U favours moments, and an order of charges or orbitals that would open a gap can be missed."]}, "run_times": {"this_property": ["Our DFT code, r²SCAN+U single point, 134 runs (spin-polarised): from 88 s (40 atoms, 128 k-points) to 40 min (80 atoms, 64 k-points) on 16 vCPUs, summing to 29 h.", "Our DFT code, r²SCAN+U single point, 15 runs (80 atoms, 64 k-points, spin-polarised): 10 to 31 min each on 32 vCPUs, summing to 4.3 h.", "Our DFT code, r²SCAN+U single point, with its SCF unconverged, 3 runs (80 atoms, 64 k-points, spin-polarised): 32 to 69 min each on 32 vCPUs (Intel Xeon), summing to 2.7 h.", "Our DFT code, r²SCAN+U single point, 2 runs (80 atoms, 64 k-points, spin-polarised): 2.1 to 4.1 h each on 32 vCPUs (Intel Xeon).", "phonopy, phonon spectrum and thermal properties from given force constants (20 atoms): 2 s on 4 vCPUs (AMD EPYC).", "phonopy, phonon density of states from given force constants (20 atoms): 1 s on 4 vCPUs (AMD EPYC).", "phonopy, phonon dispersion from given force constants (20 atoms): 1 s on 4 vCPUs (AMD EPYC).", "Together these used 893 vCPU-hours."]}}